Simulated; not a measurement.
{"formula": "Co2(SO4)3", "space_group": "P-1", "property": "magnetic ground state among collinear orders", "method": {"name": "r²SCAN+U (U = 2.3 eV on Co)", "program": "dft", "known_error": "On oxides and halides with a U in our tests, it told rightly whether a magnet has a net moment or is an antiferromagnet in 158 of 184, missed measured ordered moments by 0.3 μB on average, and gave an order to 10 of 11 that really have none. Its competing phases and elements may have used any of our builds. Put on one zero, their energies agreed within 0.13 meV per atom in nine of ten, but about one magnetic run in fifty ended in another state."}, "notes": ["The moments are spins alone, and a site's is that within a sphere whose radius is about 0.4 of its atom's shortest bond.", "A label such as Co1 counts that element's sites, in the structure's order.", "In our tests on oxides, the gap in r²SCAN with a U missed measured ones by 0.5 eV on average, and was about as often too wide as too narrow.", "With a U, an order of the d orbitals can distort a crystal far more than it really does."], "caution": "Some of these results are doubtful; see the notes after them.", "structure": {"cell": {"a": 8.097, "b": 8.165, "c": 8.714, "alpha": 62.54, "beta": 63.46, "gamma": 60.75}, "sites": [["Co", "2i", 0.1419, 0.1437, 0.0688], ["Co", "2i", 0.3524, 0.3517, 0.4528], ["S", "2i", 0.0373, 0.7463, 0.2518], ["S", "2i", 0.2463, 0.5506, 0.7441], ["S", "2i", 0.4641, 0.0337, 0.2488], ["O", "2i", 0.016, 0.7984, 0.0722], ["O", "2i", 0.1178, 0.7488, 0.7604], ["O", "2i", 0.1232, 0.8749, 0.2384], ["O", "2i", 0.1605, 0.2191, 0.6142], ["O", "2i", 0.1644, 0.5374, 0.3003], ["O", "2i", 0.1993, 0.3975, 0.9117], ["O", "2i", 0.221, 0.5392, 0.5916], ["O", "2i", 0.2657, 0.1268, 0.2198], ["O", "2i", 0.3839, 0.9801, 0.924], ["O", "2i", 0.4551, 0.5242, 0.7066], ["O", "2i", 0.4767, 0.8361, 0.3821], ["O", "2i", 0.4838, 0.1587, 0.3126]], "relaxed_in": "r²SCAN+U (U = 2.3 eV on Co)", "starting_structure": "a guess, made by putting other elements into another crystal's structure, and relaxing or resizing it with learned potentials"}, "values": {"magnetic_order": "antiferromagnetic", "kind_of_order_is_decided_in_this_method": false, "net_moment_μB_per_formula_unit": 0.0, "site_moments_μB": {"Co1": [3.05, -3.05], "Co2": [3.05, -3.05], "O8": [0.1, -0.1], "O2": [0.05, -0.05], "O1": [0.1, -0.1], "O9": [0.05, -0.05], "O10": [0.11, -0.11], "O5": [0.05, -0.05], "O12": [0.06, -0.06], "O4": [0.09, -0.09], "O11": [0.05, -0.05], "O7": [0.06, -0.06]}, "list_of_orders": [{"order": "the ground state's order (spins opposed in none of the Co1–Co2 pairs at 4.57 Å, all of the Co2–Co2 pairs at 4.63 Å and all at 4.83 Å)", "energy_meV_per_magnetic_atom": -18.0}, {"order": "spins opposed in none of the Co1–Co2 pairs at 4.57 Å, none of the Co2–Co2 pairs at 4.63 Å and all at 4.83 Å", "energy_meV_per_magnetic_atom": -17.4}, {"order": "spins opposed in all of the Co1–Co2 pairs at 4.57 Å, none of the Co2–Co2 pairs at 4.63 Å and none at 4.83 Å", "energy_meV_per_magnetic_atom": -15.8}, {"order": "parallel spins", "energy_meV_per_magnetic_atom": 0}]}, "ground_state": {"method": "r²SCAN+U", "program": "dft", "energy_above_hull_meV_per_atom": 29}, "notes_on_the_results": {"notes": ["By their coarse meshes of k-points, the list's energies can be several meV off.", "The crystal's relaxation began in space group R-3 with 34 atoms in the primitive cell, and didn't keep that symmetry.", "Spins are parallel out to 4.57 Å, and opposed in all of the Co2–Co2 pairs at 4.64 Å and in all of the Co1–Co1 pairs at 4.75 Å. The spins form alternating (1 1 −1) layers, 1.8 to 2.0 Å apart.", "This is the lowest state found from 35 collinear starts. The list's distances and energies, per Co, are from rougher runs with fewer k-points, on the structure relaxed from parallel spins. With the two compared states relaxed and with the full k-points, this state lies 18.6 meV per Co below parallel spins. The list leaves out further states, from −14.6 up.", "The electrons with a U may settle in several states, and this is the lowest that a search found in this cell. The orbitals with a U have less symmetry than the starting structure, and the atoms were free to follow. A run that starts from free atoms' orbitals, with high parallel spins, ends instead in another insulating state. Before DFT's relaxation, which may have begun from a structure that a learned potential had relaxed, that lies 23 meV per atom above the lowest state that a search of the orbitals finds."]}}